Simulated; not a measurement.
{"series": "A molecule breaks one of a surface atom's bonds (the proton's relay: none; the surface: Ge(100)-(2×1), with one Cl on each dimer atom; the site: 1; the bond: to *GeCl (a dimer bond); the atom's end groups: Cl; the atom's bonds to the solid: 3)", "what_changes": "the etchant", "about": "These values are gathered from the members' own records, and the series may have further members that aren't given here. A pair of members is compared in the methods that have both. The methods disagree on it if two put it in opposite orders, each by more than any stated margin, and it's otherwise too close to tell if one is within that margin. Signs are counted likewise. A percentage is null where the mean size is within the margin. Agreement between methods doesn't show that they're right.", "quantities": [{"quantity": "the barrier from the lowest earlier minimum on the surface to the saddle, in eV", "methods_and_checks": [{"for": ["Br₂", "HF", "H₂O"], "about": "Plane-wave PAW DFT on slabs in VASP 6.6.1, with no zero-point terms. A learned potential proposed the structures, r²SCAN+rVV10 converged them, and any other method is a single point on those. Where 17 saddles from the same search were set against experiments, mostly for small molecules on silicon and metals, r²SCAN+rVV10's energy from the gas was off by 0.38 eV on average (70% of their mean size), and too low in 16. Against seven measured activation energies of eliminations from silanes, halodisilanes and germanes in the gas, r²SCAN+rVV10 with zero-point terms was off by 0.18 eV on average (8%), and missed our mark on the changes between like reactions (0.28 eV off, or about 100% of their mean size). On those molecules ωB97M-V (7%) and CCSD(T) (5%) met our marks. The highest step of one atom's removal didn't predict the measured activation energies of eight whole etches of Si and SiO₂, and missed our mark. Three of those, all by halogens or their atoms, had a stage for which no path to a stable product was found, and the other five were off by 0.8 eV on average (about 80%). These checks, and any counts of repeated searches, are from calculations in our DFT code, another code. The quickest 26 of 28 steps that were searched afresh in both codes had the same sort of outcome, though in one a search found only a part of the path. Their r²SCAN+rVV10 barriers and other energies differed by a mean 0.018 eV (under 2%), and by at most 0.05 eV but for two reaction energies (0.13 and 0.28 eV), whose searches probably found different products. The other 2 weren't compared. RPBE has no dispersion term, so can put a state that dispersion binds, as it does a large adsorbed molecule, far too high. The methods' agreement is therefore also counted without it. A value “on a cluster” is a hybrid's on the slab, corrected to the named method on a cluster that is cut from it, and so isn't independent of that hybrid's."}, {"for": ["F₂"], "about": "Plane-wave PAW DFT on slabs in VASP 6.6.1, with no zero-point terms. A learned potential proposed the structures, r²SCAN+rVV10 converged them, and any other method is a single point on those. Where 17 saddles from the same search were set against experiments, mostly for small molecules on silicon and metals, r²SCAN+rVV10's energy from the gas was off by 0.38 eV on average (70% of their mean size), and too low in 16. Against seven measured activation energies of eliminations from silanes, halodisilanes and germanes in the gas, r²SCAN+rVV10 with zero-point terms was off by 0.18 eV on average (8%), and missed our mark on the changes between like reactions (0.28 eV off, or about 100% of their mean size). On those molecules ωB97M-V (7%) and CCSD(T) (5%) met our marks. The highest step of one atom's removal didn't predict the measured activation energies of eight whole etches of Si and SiO₂, and missed our mark. Three of those, all by halogens or their atoms, had a stage for which no path to a stable product was found, and the other five were off by 0.8 eV on average (about 80%). These checks, and any counts of repeated searches, are from calculations in our DFT code, another code. The quickest 26 of 28 steps that were searched afresh in both codes had the same sort of outcome, though in one a search found only a part of the path. Their r²SCAN+rVV10 barriers and other energies differed by a mean 0.018 eV (under 2%), and by at most 0.05 eV but for two reaction energies (0.13 and 0.28 eV), whose searches probably found different products. The other 2 weren't compared. RPBE has no dispersion term, so can put a state that dispersion binds, as it does a large adsorbed molecule, far too high. The methods' agreement is therefore also counted without it."}], "agreement": {"margin": 0.03, "all methods but RPBE and ωB97M-V on a cluster": {"on_each_pair's_order": {"agree": 2, "disagree": 0, "too_close_to_tell": 1}}, "all methods": {"on_each_pair's_order": {"agree": 2, "disagree": 1}}, "HSE06-D3(BJ) against r²SCAN+rVV10": {"on_each_pair's_order": {"agree": 3, "disagree": 0}, "mean_difference": 0.08, "mean_absolute_difference_as_percent_of_the_mean_size": 7.0}, "rev-vdW-DF2 against r²SCAN+rVV10": {"on_each_pair's_order": {"agree": 2, "disagree": 0, "too_close_to_tell": 1}, "mean_difference": -0.113, "mean_absolute_difference_as_percent_of_the_mean_size": 10.0}, "RPBE against r²SCAN+rVV10": {"on_each_pair's_order": {"agree": 2, "disagree": 1}, "mean_difference": 0.333, "mean_absolute_difference_as_percent_of_the_mean_size": 29.9}, "ωB97M-V on a cluster against r²SCAN+rVV10": {"on_each_pair's_order": {"agree": 3, "disagree": 0}, "mean_difference": 0.14, "mean_absolute_difference_as_percent_of_the_mean_size": 12.3}}}, {"quantity": "the largest rise on the whole way from the reactants to the products, any desorption included, in eV", "methods_and_checks": [{"for": ["Br₂", "HF", "H₂O"], "about": "Plane-wave PAW DFT on slabs in VASP 6.6.1, with no zero-point terms. A learned potential proposed the structures, r²SCAN+rVV10 converged them, and any other method is a single point on those. Where 17 saddles from the same search were set against experiments, mostly for small molecules on silicon and metals, r²SCAN+rVV10's energy from the gas was off by 0.38 eV on average (70% of their mean size), and too low in 16. Against seven measured activation energies of eliminations from silanes, halodisilanes and germanes in the gas, r²SCAN+rVV10 with zero-point terms was off by 0.18 eV on average (8%), and missed our mark on the changes between like reactions (0.28 eV off, or about 100% of their mean size). On those molecules ωB97M-V (7%) and CCSD(T) (5%) met our marks. The highest step of one atom's removal didn't predict the measured activation energies of eight whole etches of Si and SiO₂, and missed our mark. Three of those, all by halogens or their atoms, had a stage for which no path to a stable product was found, and the other five were off by 0.8 eV on average (about 80%). These checks, and any counts of repeated searches, are from calculations in our DFT code, another code. The quickest 26 of 28 steps that were searched afresh in both codes had the same sort of outcome, though in one a search found only a part of the path. Their r²SCAN+rVV10 barriers and other energies differed by a mean 0.018 eV (under 2%), and by at most 0.05 eV but for two reaction energies (0.13 and 0.28 eV), whose searches probably found different products. The other 2 weren't compared. RPBE has no dispersion term, so can put a state that dispersion binds, as it does a large adsorbed molecule, far too high. The methods' agreement is therefore also counted without it. A value “on a cluster” is a hybrid's on the slab, corrected to the named method on a cluster that is cut from it, and so isn't independent of that hybrid's."}, {"for": ["F₂"], "about": "Plane-wave PAW DFT on slabs in VASP 6.6.1, with no zero-point terms. A learned potential proposed the structures, r²SCAN+rVV10 converged them, and any other method is a single point on those. Where 17 saddles from the same search were set against experiments, mostly for small molecules on silicon and metals, r²SCAN+rVV10's energy from the gas was off by 0.38 eV on average (70% of their mean size), and too low in 16. Against seven measured activation energies of eliminations from silanes, halodisilanes and germanes in the gas, r²SCAN+rVV10 with zero-point terms was off by 0.18 eV on average (8%), and missed our mark on the changes between like reactions (0.28 eV off, or about 100% of their mean size). On those molecules ωB97M-V (7%) and CCSD(T) (5%) met our marks. The highest step of one atom's removal didn't predict the measured activation energies of eight whole etches of Si and SiO₂, and missed our mark. Three of those, all by halogens or their atoms, had a stage for which no path to a stable product was found, and the other five were off by 0.8 eV on average (about 80%). These checks, and any counts of repeated searches, are from calculations in our DFT code, another code. The quickest 26 of 28 steps that were searched afresh in both codes had the same sort of outcome, though in one a search found only a part of the path. Their r²SCAN+rVV10 barriers and other energies differed by a mean 0.018 eV (under 2%), and by at most 0.05 eV but for two reaction energies (0.13 and 0.28 eV), whose searches probably found different products. The other 2 weren't compared. RPBE has no dispersion term, so can put a state that dispersion binds, as it does a large adsorbed molecule, far too high. The methods' agreement is therefore also counted without it."}], "agreement": {"margin": 0.03, "all methods but RPBE and ωB97M-V on a cluster": {"on_each_pair's_order": {"agree": 2, "disagree": 0, "too_close_to_tell": 1}}, "all methods": {"on_each_pair's_order": {"agree": 2, "disagree": 0, "too_close_to_tell": 1}}, "HSE06-D3(BJ) against r²SCAN+rVV10": {"on_each_pair's_order": {"agree": 3, "disagree": 0}, "mean_difference": 0.08, "mean_absolute_difference_as_percent_of_the_mean_size": 7.0}, "rev-vdW-DF2 against r²SCAN+rVV10": {"on_each_pair's_order": {"agree": 2, "disagree": 0, "too_close_to_tell": 1}, "mean_difference": -0.113, "mean_absolute_difference_as_percent_of_the_mean_size": 10.0}, "RPBE against r²SCAN+rVV10": {"on_each_pair's_order": {"agree": 2, "disagree": 0, "too_close_to_tell": 1}, "mean_difference": 0.477, "mean_absolute_difference_as_percent_of_the_mean_size": 41.9}, "ωB97M-V on a cluster against r²SCAN+rVV10": {"on_each_pair's_order": {"agree": 3, "disagree": 0}, "mean_difference": 0.14, "mean_absolute_difference_as_percent_of_the_mean_size": 12.3}}}, {"quantity": "the saddle's energy from the gas, in eV", "methods_and_checks": [{"for": ["Br₂", "HF", "H₂O"], "about": "Plane-wave PAW DFT on slabs in VASP 6.6.1, with no zero-point terms. A learned potential proposed the structures, r²SCAN+rVV10 converged them, and any other method is a single point on those. Where 17 saddles from the same search were set against experiments, mostly for small molecules on silicon and metals, r²SCAN+rVV10's energy from the gas was off by 0.38 eV on average (70% of their mean size), and too low in 16. Against seven measured activation energies of eliminations from silanes, halodisilanes and germanes in the gas, r²SCAN+rVV10 with zero-point terms was off by 0.18 eV on average (8%), and missed our mark on the changes between like reactions (0.28 eV off, or about 100% of their mean size). On those molecules ωB97M-V (7%) and CCSD(T) (5%) met our marks. The highest step of one atom's removal didn't predict the measured activation energies of eight whole etches of Si and SiO₂, and missed our mark. Three of those, all by halogens or their atoms, had a stage for which no path to a stable product was found, and the other five were off by 0.8 eV on average (about 80%). These checks, and any counts of repeated searches, are from calculations in our DFT code, another code. The quickest 26 of 28 steps that were searched afresh in both codes had the same sort of outcome, though in one a search found only a part of the path. Their r²SCAN+rVV10 barriers and other energies differed by a mean 0.018 eV (under 2%), and by at most 0.05 eV but for two reaction energies (0.13 and 0.28 eV), whose searches probably found different products. The other 2 weren't compared. RPBE has no dispersion term, so can put a state that dispersion binds, as it does a large adsorbed molecule, far too high. The methods' agreement is therefore also counted without it. A value “on a cluster” is a hybrid's on the slab, corrected to the named method on a cluster that is cut from it, and so isn't independent of that hybrid's."}, {"for": ["F₂"], "about": "Plane-wave PAW DFT on slabs in VASP 6.6.1, with no zero-point terms. A learned potential proposed the structures, r²SCAN+rVV10 converged them, and any other method is a single point on those. Where 17 saddles from the same search were set against experiments, mostly for small molecules on silicon and metals, r²SCAN+rVV10's energy from the gas was off by 0.38 eV on average (70% of their mean size), and too low in 16. Against seven measured activation energies of eliminations from silanes, halodisilanes and germanes in the gas, r²SCAN+rVV10 with zero-point terms was off by 0.18 eV on average (8%), and missed our mark on the changes between like reactions (0.28 eV off, or about 100% of their mean size). On those molecules ωB97M-V (7%) and CCSD(T) (5%) met our marks. The highest step of one atom's removal didn't predict the measured activation energies of eight whole etches of Si and SiO₂, and missed our mark. Three of those, all by halogens or their atoms, had a stage for which no path to a stable product was found, and the other five were off by 0.8 eV on average (about 80%). These checks, and any counts of repeated searches, are from calculations in our DFT code, another code. The quickest 26 of 28 steps that were searched afresh in both codes had the same sort of outcome, though in one a search found only a part of the path. Their r²SCAN+rVV10 barriers and other energies differed by a mean 0.018 eV (under 2%), and by at most 0.05 eV but for two reaction energies (0.13 and 0.28 eV), whose searches probably found different products. The other 2 weren't compared. RPBE has no dispersion term, so can put a state that dispersion binds, as it does a large adsorbed molecule, far too high. The methods' agreement is therefore also counted without it."}], "agreement": {"margin": 0.03, "all methods but RPBE and ωB97M-V on a cluster": {"on_each_pair's_order": {"agree": 3, "disagree": 0}}, "all methods": {"on_each_pair's_order": {"agree": 2, "disagree": 0, "too_close_to_tell": 1}}, "HSE06-D3(BJ) against r²SCAN+rVV10": {"on_each_pair's_order": {"agree": 3, "disagree": 0}, "mean_difference": 0.137, "mean_absolute_difference_as_percent_of_the_mean_size": 18.2}, "rev-vdW-DF2 against r²SCAN+rVV10": {"on_each_pair's_order": {"agree": 3, "disagree": 0}, "mean_difference": -0.07, "mean_absolute_difference_as_percent_of_the_mean_size": 9.3}, "RPBE against r²SCAN+rVV10": {"on_each_pair's_order": {"agree": 2, "disagree": 0, "too_close_to_tell": 1}, "mean_difference": 0.863, "mean_absolute_difference_as_percent_of_the_mean_size": 115.1}, "ωB97M-V on a cluster against r²SCAN+rVV10": {"on_each_pair's_order": {"agree": 3, "disagree": 0}, "mean_difference": 0.187, "mean_absolute_difference_as_percent_of_the_mean_size": 24.9}}}, {"quantity": "the adsorption energy, in eV"}, {"quantity": "the reaction energy, in eV", "methods_and_checks": [{"for": ["Br₂", "HF", "H₂O"], "about": "Plane-wave PAW DFT on slabs in VASP 6.6.1, with no zero-point terms. A learned potential proposed the structures, r²SCAN+rVV10 converged them, and any other method is a single point on those. Where 17 saddles from the same search were set against experiments, mostly for small molecules on silicon and metals, r²SCAN+rVV10's energy from the gas was off by 0.38 eV on average (70% of their mean size), and too low in 16. Against seven measured activation energies of eliminations from silanes, halodisilanes and germanes in the gas, r²SCAN+rVV10 with zero-point terms was off by 0.18 eV on average (8%), and missed our mark on the changes between like reactions (0.28 eV off, or about 100% of their mean size). On those molecules ωB97M-V (7%) and CCSD(T) (5%) met our marks. The highest step of one atom's removal didn't predict the measured activation energies of eight whole etches of Si and SiO₂, and missed our mark. Three of those, all by halogens or their atoms, had a stage for which no path to a stable product was found, and the other five were off by 0.8 eV on average (about 80%). These checks, and any counts of repeated searches, are from calculations in our DFT code, another code. The quickest 26 of 28 steps that were searched afresh in both codes had the same sort of outcome, though in one a search found only a part of the path. Their r²SCAN+rVV10 barriers and other energies differed by a mean 0.018 eV (under 2%), and by at most 0.05 eV but for two reaction energies (0.13 and 0.28 eV), whose searches probably found different products. The other 2 weren't compared. RPBE has no dispersion term, so can put a state that dispersion binds, as it does a large adsorbed molecule, far too high. The methods' agreement is therefore also counted without it. A value “on a cluster” is a hybrid's on the slab, corrected to the named method on a cluster that is cut from it, and so isn't independent of that hybrid's."}, {"for": ["F₂"], "about": "Plane-wave PAW DFT on slabs in VASP 6.6.1, with no zero-point terms. A learned potential proposed the structures, r²SCAN+rVV10 converged them, and any other method is a single point on those. Where 17 saddles from the same search were set against experiments, mostly for small molecules on silicon and metals, r²SCAN+rVV10's energy from the gas was off by 0.38 eV on average (70% of their mean size), and too low in 16. Against seven measured activation energies of eliminations from silanes, halodisilanes and germanes in the gas, r²SCAN+rVV10 with zero-point terms was off by 0.18 eV on average (8%), and missed our mark on the changes between like reactions (0.28 eV off, or about 100% of their mean size). On those molecules ωB97M-V (7%) and CCSD(T) (5%) met our marks. The highest step of one atom's removal didn't predict the measured activation energies of eight whole etches of Si and SiO₂, and missed our mark. Three of those, all by halogens or their atoms, had a stage for which no path to a stable product was found, and the other five were off by 0.8 eV on average (about 80%). These checks, and any counts of repeated searches, are from calculations in our DFT code, another code. The quickest 26 of 28 steps that were searched afresh in both codes had the same sort of outcome, though in one a search found only a part of the path. Their r²SCAN+rVV10 barriers and other energies differed by a mean 0.018 eV (under 2%), and by at most 0.05 eV but for two reaction energies (0.13 and 0.28 eV), whose searches probably found different products. The other 2 weren't compared. RPBE has no dispersion term, so can put a state that dispersion binds, as it does a large adsorbed molecule, far too high. The methods' agreement is therefore also counted without it."}], "agreement": {"margin": 0.03, "all methods but RPBE and ωB97M-V on a cluster": {"on_each_pair's_order": {"agree": 6, "disagree": 0}}, "all methods": {"on_each_pair's_order": {"agree": 5, "disagree": 1}}, "HSE06-D3(BJ) against r²SCAN+rVV10": {"on_each_pair's_order": {"agree": 6, "disagree": 0}, "mean_difference": 0.175, "mean_absolute_difference_as_percent_of_the_mean_size": 8.8}, "rev-vdW-DF2 against r²SCAN+rVV10": {"on_each_pair's_order": {"agree": 6, "disagree": 0}, "mean_difference": 0.145, "mean_absolute_difference_as_percent_of_the_mean_size": 8.1}, "RPBE against r²SCAN+rVV10": {"on_each_pair's_order": {"agree": 5, "disagree": 1}, "mean_difference": 1.08, "mean_absolute_difference_as_percent_of_the_mean_size": 54.7}}}]}